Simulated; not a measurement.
{"formula": "Ti5Ir4In", "space_group": "P4/mmm", "property": "plasma frequency and Fermi velocity", "method": {"name": "r²SCAN", "program": "The DFT code and BoltzTraP2 26.3.1", "known_error": "In our tests on 28 metals, its plasma frequencies missed the measured ones by 13% in the median and were mostly too high, most of all in the magnets Fe and FeSn, at 1.7 and 2.6 times the measured."}, "notes": ["BoltzTraP2 interpolated the bands from 364 irreducible k-points. The sums over the Fermi surface are at 300 K, without spin–orbit coupling. The plasma frequency is Drude's, unscreened. All electrons are taken to have one mean free path λ, which isn't calculated. Correlations that make electrons heavier are left out.", "These are the figures of the magnetic order that is given, and can change much with that order.", "The remaining notes are on the crystal's structure and ground state.", "r²SCAN can give a metal moments that are too large, or that the real one lacks, and can choose the wrong order."], "values": {"plasma_frequency_eV": 3.54, "rms_fermi_velocity_1e5_m_per_s": 3.71, "resistivity_times_mean_free_path_1e-16_ohm_m2": 16.2, "lowest_plasma_frequency_eV": 2.48, "highest_plasma_frequency_eV": 3.97, "resistivity_times_mean_free_path_along_best_axis_1e-16_ohm_m2": 13.1, "resistivity_times_mean_free_path_along_worst_axis_1e-16_ohm_m2": 30.8, "spin_polarisation_of_current_percent": -2}, "structure": {"cell": {"a": 2.934, "c": 18.354}, "sites": [["Ti", "1a", 0, 0, 0], ["Ti", "2g", 0, 0, 0.1892], ["Ti", "2g", 0, 0, 0.3764], ["Ir", "2h", 0.5, 0.5, 0.1002], ["Ir", "2h", 0.5, 0.5, 0.2797], ["In", "1d", 0.5, 0.5, 0.5]], "relaxed_in": "r²SCAN", "starting_structure": "a calculated one from the Alexandria database"}, "ground_state": {"method": "r²SCAN", "program": "dft", "energy_above_hull_meV_per_atom": 22, "magnetic_order": "ferrimagnetic", "kind_of_order_is_decided_in_this_method": false}, "notes_on_the_results": {"notes": ["The plasma frequency is 3.97 eV in the ab plane and 2.48 along c, with a root mean square of 3.54.", "The resistivity times λ is 13.1 × 10⁻¹⁶ Ω m² in the ab plane and 30.8 along c, with a harmonic mean of 16.2.", "The mean plasma frequency is 2.48 eV for the majority spin and 2.53 eV for the minority spin, which add in squares. In these sums the two spins have 0.30 and 0.26 states per eV and atom, with root-mean-square velocities of 3.55 and 3.88 × 10⁵ m/s. With one relaxation time, the current's spin polarisation is 2%, in favour of the minority spin."]}, "run_times": {"this_property": ["r²SCAN single point with band energies, 5 runs (10 atoms, 576 k-points, spin-polarised): from 21 s (bands at 63 k-points) to 59 s (bands at 320 k-points) on 16 vCPUs (AMD EPYC), summing to 3.7 min.", "BoltzTraP2, band interpolation and Boltzmann transport, 3 runs (10 atoms, 22 bands): from 6 s (63 irreducible k-points) to 8 s (364 irreducible k-points) on 4 vCPUs (AMD EPYC), summing to 21 s.", "Together these used 60 vCPU-minutes."]}}